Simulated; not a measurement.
{"formula": "Sc2PtIn8", "space_group": "P4/mmm", "property": "optical response and colour of a metal", "method": {"name": "r²SCAN", "program": "dft", "known_error": "In our tests on 21 metals, its reflectance near 633 nm missed the measured one by 4 percentage points in the median, but by 19 to 28 in copper, TiN and AuAl₂, and in an earlier test by 38 in VN."}, "notes": ["The spectrum is that of independent particles, without local fields or spin–orbit coupling. The free electrons' damping isn't calculated, but taken as 0.1 eV. The transitions between bands are smeared by 0.1 eV, and their lifetimes, which would smooth peaks and dips, are left out.", "A reflectance is a flat surface's at normal incidence, and the colour is that of its mirror reflection in daylight. They and ε are means over polarisations. The film is free-standing and has that mean ε, and the sunlight is AM1.5G. The sphere is far smaller than the wavelength, and a value for a range is a mean over photon energy. The dip is the lowest clear local minimum from 390 to 750 nm, and its place is only rough.", "The lowest plasmon is taken as the first energy at which ε₁ rises through zero with an ε₂ under 2, or under 5 if that zero is sharp. The strongest peak of energy loss can lie far higher. Over 8 eV ε₁ often grazes zero, so the plasmon can be many eV wide, and another zero could have counted. Its energy hasn't been tested against measurement."], "structure": {"cell": {"a": 4.578, "c": 11.799}, "sites": [["Sc", "2g", 0, 0, 0.3151], ["Pt", "1a", 0, 0, 0], ["In", "2e", 0, 0.5, 0.5], ["In", "2h", 0.5, 0.5, 0.3112], ["In", "4i", 0, 0.5, 0.1311]], "relaxed_in": "r²SCAN", "starting_structure": "a guess, made by putting other elements into a known structure and scaling its cell"}, "values": {"unscreened_plasma_energy_of_free_electrons_eV": 4.78, "least_unscreened_plasma_energy_over_polarisations_eV": 3.32, "polarisation_of_plasmon_and_onset": "across c", "lowest_plasmon_eV": 12.19, "interband_onset_eV": null, "reflectance_percent": {"450 nm": 61, "550 nm": 63, "633 nm": 65, "650 nm": 65}, "permittivity_at_633_nm": {"ε1": -8.0, "ε2": 28}, "dip_in_reflectance": {"wavelength_nm": 410, "reflectance_percent": 58}, "interband_ε2": {"0.5 eV": 65, "0.75 eV": 43, "1 eV": 41, "1.25 eV": 37, "1.5 eV": 33, "2 eV": 27, "3 eV": 16, "5 eV": 5.5}, "plasmonic_quality_−ε1/ε2_at_633_nm": 0.29, "colour_CIELAB": {"L*": 83, "a*": 0, "b*": 2, "C*": 2}, "sunlight_absorbed_by_an_opaque_piece_percent": 34, "daylight_through_a_10_nm_film_percent": 17, "width_of_hyperbolic_range_eV": 0.0, "absorption_of_a_small_sphere_in_water_um2_per_um3": {"400 to 700 nm": 13, "700 to 1350 nm": 4.0}, "mean_interband_ε2_from_800_to_2500_nm": 41}, "ground_state": {"method": "r²SCAN", "program": "dft", "energy_above_hull_meV_per_atom": 17, "magnetic_order": "none"}, "notes_on_the_results": {"notes": ["The free electrons' plasma energy is 4.78 eV (5.4 across c and 3.3 along c). The plasmon is given for light polarised across c, where the crystal conducts best. With the transitions between bands, the lowest plasmon lies at 12.19 eV, where that polarisation's ε₁ rises through zero and ε₂, with the free electrons' part, is 0.39.", "For light polarised across c, the ε₂ of the transitions between bands is already over 1 at 0.3 eV, the lowest energy that is looked at, so no onset is given. A clear window, in which it stays under 1 just above the plasmon, is looked for only where the plasmon lies under 5 eV.", "The absorption of a small sphere of it in water has no strong, clear peak between 0.5 and 5 eV, but rises to 73 μm² per μm³ by 5 eV. The sphere's plasmon needs ε₁ near −3.5 and a small ε₂.", "From 0.75 eV to 1.13 eV, ε₁ is negative for one polarisation and positive for another. But to count as hyperbolic it has to be larger in size than ε₂ in both, and no such range is 0.05 eV wide. Within that stretch it comes nearest at 0.85 eV, where ε is −26 + 40i across c and 6.5 + 58i along c."]}, "run_times": {"this_property": ["r²SCAN single point with independent-particle optics (11 atoms, 256 k-points, 128-point k-mesh for the optics, 159 bands, k·p interpolation between the k-points): 1.8 min on 4 vCPUs (AMD EPYC)."]}}